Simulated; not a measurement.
{"formula": "HgSnGeO5", "space_group": "C2/c", "property": "Mössbauer parameters", "of": {"nucleus": "119Sn"}, "method": {"name": "r²SCAN", "program": "dft", "known_error": "In our tests its isomer shifts missed 27 measured ones by 0.12 mm/s on average, and its splittings were typically a quarter off, and too large for tin(II)."}, "notes": ["The parameters are for atoms at rest. Velocities are for the γ ray of 23.87 keV. The splitting has the sign of eQVzz, for the excited level's tabulated quadrupole moment Q of −132 mb (Stone, IAEA, INDC(NDS)-0833, 2021).", "The isomer shift is against CaSnO₃ or SnO₂, from the density at the nucleus by a straight line that is fitted to the measured shifts of 27 sites. How well it ranks similar crystals hasn't been tested.", "Spin–orbit coupling is left out, which can move the gradients at and beside Hg and Sn. In our tests it moved some heavy elements' by next to nothing, and Bi's in Bi₂Se₃ by over half.", "The remaining notes are on the crystal's structure and ground state.", "The gap of an oxide of Zn, Cd, In or tetravalent Sn in r²SCAN is often half the real one."], "values": {"sites": {"Sn": {"isomer_shift_mm_per_s": -0.01, "quadrupole_splitting_mm_per_s": 0.53, "Vzz_1e21_V_per_m2": -6.17, "asymmetry": 0.46, "Vzz_axis": "towards a neighbouring O"}}}, "structure": {"cell": {"a": 7.115, "b": 8.881, "c": 7.522, "beta": 115.77}, "sites": [["Hg", "4e", 0, 0.3274, 0.25], ["Sn", "4a", 0, 0, 0], ["Ge", "4e", 0, 0.6762, 0.25], ["O", "4e", 0, 0.0856, 0.25], ["O", "8f", 0.0923, 0.2127, 0.6135], ["O", "8f", 0.185, 0.4538, 0.9059]], "relaxed_in": "r²SCAN", "starting_structure": "a calculated one from the Alexandria database"}, "ground_state": {"method": "r²SCAN", "program": "dft", "energy_above_hull_meV_per_atom": 14, "magnetic_order": "none"}, "notes_on_the_results": {"notes": ["By Löwdin's projections, Sn's valence shell holds 0.80 s and 1.46 p electrons, of which the p orbital along the axis of Vzz holds 0.49 electrons, and the two across it 0.49 each on average. These counts move charge from anions to cations, so they compare only between sites with like neighbours, and to about 0.03 electron. In our tests an imbalance of under 0.2 electron followed the gradient poorly. In a few test crystals an s electron was worth about +3.6 mm/s of shift, and a p electron −0.4."]}, "run_times": {"this_property": ["r²SCAN single point with electric field gradients (16 atoms, 175 k-points): 9 s on 16 vCPUs (Intel Xeon).", "r²SCAN single point (16 atoms, 175 k-points): 23 s on 16 vCPUs (Intel Xeon).", "Together these used 8.5 vCPU-minutes."]}}